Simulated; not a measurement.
{"formula": "K4SrNp3O12", "space_group": "Im-3m", "property": "magnetic ordering temperature, exchange couplings and magnons", "method": {"name": "r²SCAN+U (U = 1 eV on Np) fit to collinear orders' energies, with a classical Monte Carlo", "program": "The DFT code and UppASD 6.0.2", "known_error": "Our tests had too few crystals with such spins to give its error."}, "notes": ["The couplings are from the energies of collinear orders, with the relaxed crystal held. 11 runs were made, in cells of up to 40 atoms. The k-meshes have 18 to 27 points.", "The Curie–Weiss temperature is much rougher than an ordering temperature, and can have the wrong sign where couplings compete.", "With the same couplings, quantum spins S would have mean-field and Curie–Weiss temperatures (S + 1)/S times as large as these classical ones.", "With a U the couplings and magnons may still be too strong. Classical spins order too low, which can hide that in the temperature.", "The remaining notes are on the crystal's structure and ground state.", "The ground state's moments on neptunium are the spins alone, without the orbital moments that spin–orbit coupling brings. The real moments on neptunium, and their order, may be quite different, or they may vanish.", "With spin–orbit coupling a gap in r²SCAN+U is usually too narrow, so it needn't be nearer the real one than the gap without.", "r²SCAN+U can choose the wrong magnetic order, or give one to a crystal that really has none."], "caution": "The crystal's structure or ground state is in some doubt; see the notes after the results.", "values": {"neel_temperature_K": null}, "structure": {"cell": {"a": 8.639}, "sites": [["K", "8c", 0.25, 0.25, 0.25], ["Sr", "2a", 0, 0, 0], ["Np", "6b", 0, 0.5, 0.5], ["O", "12d", 0.25, 0, 0.5], ["O", "12e", 0.2794, 0, 0]], "relaxed_in": "r²SCAN+U (U = 1 eV on Np)", "starting_structure": "a calculated one from the Alexandria database"}, "ground_state": {"method": "r²SCAN+U", "program": "dft", "energy_above_hull_meV_per_atom": 0, "magnetic_order": "antiferromagnetic"}, "notes_on_the_results": {"notes": ["Because of the f moments of Np, none of the figures below is given as a value.", "They are fitted to E = −Σ J e·e over pairs of unit vectors, so a positive J favours parallel spins. There are 5 couplings, out to 8.6 Å, which take in those of longer bonds. Of the couplings, 2 are too small to tell from none, and taken as none. The fit misses the energies by 0.01 meV per spin, where those energies span 16 meV per spin. The spins are Np 1.0 μB, by the orders' net moments. Spin–orbit coupling is left out, and the functional describes the f moments of Np badly, so what follows may be far from the truth.", "The chief couplings in meV, each with the first atom's number of such neighbours and how their spins lie: Np–Np −3.92 (4 at 4.32 Å, opposed), 0.00 (8 at 6.11 Å, parallel), −0.10 (2 at 8.64 Å, parallel).", "All of one atom's couplings add up to: Np +15.5 meV. In such a sum each counts as positive where it favours this order. In the model, parallel spins lie 16 meV per spin above this order, with the structure held.", "In the model this order is stable against every small turn, so no spiral, canting or other order lies lower.", "In a classical Monte Carlo (UppASD) it orders at 37 K, against 60 K in mean field. The Curie–Weiss temperature is −62 K for these classical spins.", "Magnons, by UppASD's linear spin-wave theory without anisotropy: their band is 31 meV wide, and long waves travel at 12 km/s.", "The remaining notes are on the crystal's structure and ground state.", "The ground state's band edges weren't searched for again with spin–orbit coupling, so its gap with that may be too wide."]}, "run_times": {"this_property": ["r²SCAN+U single point, 4 runs (3×3×3 k-mesh, spin-polarised): from 40 s (20 atoms) to 2.3 min (40 atoms) on 4 vCPUs (Intel Xeon), summing to 5.4 min.", "r²SCAN+U single point, 7 runs (40 atoms, spin-polarised): from 25 s (3×3×3 k-mesh) to 2.0 min (18 k-points) on 16 vCPUs, summing to 7.0 min.", "UppASD, classical Heisenberg Monte Carlo temperature scan with the model's ground state and spin waves (6 spins and 42 couplings per cell, supercells of some thousands of spins): 29 s on 16 vCPUs (AMD EPYC).", "Together these used 2.3 vCPU-hours."]}}